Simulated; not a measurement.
{"formula": "Al2Se3", "space_group": "P2_1/c", "property": "effective masses", "method": {"name": "r²SCAN+rVV10 without spin–orbit coupling or phonons, as the bare bands' conductivity masses, averaged over each edge's carriers at 300 K", "program": "The DFT code and BoltzTraP2 26.3.1", "known_error": "We have no test on bands as narrow as its holes', whose masses depend strongly on the functional, and whose real carriers often hop as small polarons, while in our tests the electrons' masses of 12 semiconductors were 8% off HSE06's."}, "notes": ["The layers lie in the ab plane.", "A carrier's mass is the harmonic mean over directions.", "The distance to the next band is the least at one k-point, among the states within 0.1 eV of the edge.", "The remaining notes are on the crystal's structure and ground state.", "The gap in r²SCAN+rVV10 is typically 20 to 30% too narrow, by our tests."], "caution": "The crystal's structure or ground state is in some doubt; see the notes after the results.", "values": {"electron_mass_mₑ": 0.58, "electron_masses_by_direction_mₑ": {"along a": 0.36, "along b": 0.57, "along c": 1.6}, "electron_mass_within_layers_mₑ": 0.44, "electron_density_of_states_mass_mₑ": 1.2, "effective_density_of_conduction_states_at_300_K_per_cm3": 3.5e+19, "conduction_bottom_at": "Γ", "distance_to_the_next_conduction_band_eV": 0.0, "hole_mass_mₑ": 3.3, "hole_masses_by_direction_mₑ": {"normal to the bc plane": 1.2, "along b": 15, "along c": 25}, "hole_mass_within_layers_mₑ": 2.3, "hole_density_of_states_mass_mₑ": 5.6, "effective_density_of_valence_states_at_300_K_per_cm3": 3.3e+20, "valence_top_at": "Γ", "distance_to_the_next_valence_band_eV": 0.0}, "structure": {"cell": {"a": 6.651, "b": 11.991, "c": 13.11, "beta": 90.26}, "sites": [["Al", "4e", 0.0688, 0.0707, 0.3181], ["Al", "4e", 0.0831, 0.747, 0.812], ["Al", "4e", 0.4197, 0.0916, 0.6958], ["Al", "4e", 0.4298, 0.0927, 0.1725], ["Se", "4e", 0.0749, 0.0813, 0.1306], ["Se", "4e", 0.0811, 0.7387, 0.1355], ["Se", "4e", 0.0919, 0.0918, 0.6093], ["Se", "4e", 0.4131, 0.7414, 0.8951], ["Se", "4e", 0.4165, 0.075, 0.8724], ["Se", "4e", 0.4234, 0.0809, 0.3602]], "relaxed_in": "r²SCAN+rVV10", "starting_structure": "a guess, made by putting other elements into another crystal's structure, and relaxing or resizing it with learned potentials"}, "ground_state": {"method": "r²SCAN+rVV10", "program": "dft", "energy_above_hull_meV_per_atom": 18, "magnetic_order": "none"}, "notes_on_the_results": {"notes": ["The remaining notes are on the crystal's structure and ground state.", "The crystal lies 18 meV per atom above another structure of this formula, one built by analogy with a form of GaCrSe₃, in space group Pnma.", "Another structure of this formula, a measured one (COD 2310488) in space group Cc, lies 12 meV per atom below the crystal."]}, "run_times": {"this_property": ["r²SCAN+rVV10 single point with band energies, 7 runs (40 atoms, 8 k-points): from 12 s (bands at 1 k-point) to 4.8 min (bands at 320 k-points) on 16 vCPUs, summing to 14 min.", "BoltzTraP2, band interpolation and Boltzmann transport (40 atoms, 14 bands, 673 irreducible k-points): 11 s on 4 vCPUs (AMD EPYC).", "Together these used 3.8 vCPU-hours."]}}